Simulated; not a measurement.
{"formula": "Sr6Y2Al4O15", "space_group": "C2", "property": "point defect", "of": {"defect": "Li on Sr's site", "site": ["Sr", "2a", 0, 0, 0]}, "method": {"name": "HSE06 supercell at one k-point, with the atoms held where r²SCAN left them after a search in PBEsol, and corrected for its size", "program": "VASP 6.6.1, with our DFT code for the band gap and the permittivities, and pydefect 0.10.1 for the correction", "known_error": "Only two deep acceptors' levels were checked, which were 0.06 and 0.13 eV deeper than measured."}, "notes": ["The remaining notes are on the crystal's structure and ground state.", "The gap in r²SCAN is typically 20 to 30% too narrow, by our tests."], "caution": "Some of these results are doubtful; see the notes after them.", "structure": {"cell": {"a": 17.58, "b": 5.733, "c": 7.697, "beta": 90.75}, "sites": [["Sr", "2a", 0, 0, 0], ["Sr", "2b", 0, 0.9351, 0.5], ["Sr", "4c", 0.1591, 0.5644, 0.9671], ["Sr", "4c", 0.1733, 0.5451, 0.5042], ["Y", "4c", 0.157, 0.0404, 0.2463], ["Al", "4c", 0.0131, 0.5004, 0.2267], ["Al", "4c", 0.1907, 0.0521, 0.7561], ["O", "2a", 0, 0.5037, 0], ["O", "4c", 0.0432, 0.2159, 0.272], ["O", "4c", 0.0706, 0.6136, 0.6918], ["O", "4c", 0.0883, 0.7039, 0.2589], ["O", "4c", 0.1371, 0.0324, 0.9481], ["O", "4c", 0.1592, 0.0398, 0.5372], ["O", "4c", 0.2399, 0.3199, 0.7667], ["O", "4c", 0.2393, 0.3293, 0.2269]], "relaxed_in": "r²SCAN", "starting_structure": "a calculated one from the Materials Project"}, "values": {"host_band_gap_eV": 5.72, "stable_charges": null, "transition_levels": [{"charges": "0/-1", "above_valence_band_eV": null, "below_conduction_band_eV": null}]}, "ground_state": {"method": "r²SCAN", "program": "our DFT code", "energy_above_hull_meV_per_atom": 0, "magnetic_order": "none"}, "notes_on_the_results": {"notes": ["Charges from +1 to −1 were calculated, in a supercell of 81 atoms whose images lie 9.6 Å apart. There, at one k-point, VASP relaxed ten defect structures with PBEsol, and then, with r²SCAN, the best at each charge that the defect held. A relaxation stops, often at its first step in the second functional, once it is predicted to gain under 4 meV more in the first or 8 meV in the second, and that gain is counted. One that runs out of steps may have up to 50 meV left. The size correction (after Kumagai and Oba) uses a static permittivity of 12 to 21 by axis. Of three sites it is on the one that is lowest at a charge of −1, by 0.23 and 0.58 eV in PBEsol. Its other charges were started only there, and on another site its levels may differ. Of the four sites that Sr has, only three were calculated.", "VASP then ran HSE06 on two of the defect's structures and on the perfect cell, with the atoms held. Those are the states that were stable in r²SCAN or might become so, and the hybrid hasn't tested any other charge. The valence-band top is the perfect cell's highest level, moved by r²SCAN's step from its k-point to the true top, and the gap of 5.7 eV is HSE06's by our DFT code.", "The study in r²SCAN has these doubts. A hole traps itself beside it by 1.07 eV, and in the perfect crystal by 1.05 eV, so the defect hardly binds it, and the energy and levels at a charge of 0 aren't counted. The hybrid ran only on its structures, so a level beside a charge of 0 isn't settled here either.", "As the Fermi level rises through the gap, the defect's charge seems to go from 0 to −1. (0/−1) isn't settled: at a charge of 0, the study in r²SCAN traps its hole, and the hybrid binds it less than that study does, and by under 0.6 eV if at all, on a structure from that study. It isn't known whether the defect can turn positive.", "Counting from the valence-band top, the study from r²SCAN's energies, in the same gap, has (0/−1) at 1.07 eV. Not all of that study's levels are settled.", "At a charge of −1, it has 5 O at 2.09 to 2.47 Å, where Sr had 6 O at 2.46 to 2.89 Å, and lies 0.8 Å off the site.", "The study in r²SCAN traps a hole 1.07 eV from the valence-band top, at a charge of 0. Methods can differ by half an eV or more on such a carrier, even on one structure.", "These further numbers aren't settled. A state at a charge of 0 isn't counted, since a carrier is bound less than in the study in r²SCAN. If it is counted, then by HSE06's own states, at 0 and −1, (0/−1) lies 0.50 eV above the valence-band top.", "Places off the site weren't searched at a charge of −1, and so small an ion may lie lower at one. Only the nearest neighbours are listed, so longer bonds may be left out.", "No starting structure put a second hole into the first one's distortion, so a state with two may lie lower than any here, which would deepen its level or add one.", "HSE06 often makes so wide a gap too narrow, by a few tenths of an eV or, in the widest, by over 2 eV, so levels may lie further from one edge or both than is given, and one just inside the true gap may be missed."]}, "run_times": {"this_property": ["Our DFT code, r²SCAN single point (27 atoms, 24 k-points): 18 s on 4 vCPUs (Intel Xeon).", "Our DFT code, HSE06 single point with band energies (27 atoms, 15 k-points, bands at 3 k-points): 6.9 min on 16 vCPUs (Intel Xeon).", "Our DFT code, r²SCAN single point with band energies (27 atoms, 50 k-points, bands at 4 k-points): 35 s on 16 vCPUs (Intel Xeon).", "Our DFT code, r²SCAN DFPT Γ-point phonons, permittivity and Born charges with their ground state (27 atoms, 24 k-points, 48-point k-mesh for the field's response in a reduced basis): 33 min on 16 vCPUs (Intel Xeon).", "pydefect, finite-size charge corrections, 18 runs: 2 to 7 s each on 4 vCPUs, summing to 55 s.", "Its runs, timed or not, include those on the perfect crystal, and the semilocal search for the defect's structures."]}}